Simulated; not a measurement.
{"fragment": "BH2OC(CH3)(CHC(CH3)(O))", "formula": "BC5H9O2", "face": "Rh(111)", "about": "Part of a network of reactions for the thermal atomic layer deposition of Rh on itself. The slab was cut from the crystal at rev-vdW-DF2's lattice (a = 3.811 Å), and is 6.6 Å thick, with its lowest 50% of atoms held. In rev-vdW-DF2's tests of this slab with Cl, CO and an adatom, a finer k-mesh than the energies' moved an energy of adsorption by up to 0.01 eV (0.6%), a wider cell (where the site was the same) by 0.04 eV (2.1%), and more held layers by 0.06 eV (3.0%), where the percentages are of those energies' mean size. The clean slab has no moment in rev-vdW-DF2, but r²SCAN+rVV10 has a magnetic state that is 3 meV an atom lower, which isn't used.", "method": "Plane-wave PAW DFT. rev-vdW-DF2 made the structures and vibrations, from starts that learned potentials proposed, and r²SCAN+rVV10, optB88-vdW and RPBE are single points on those structures. optB88-vdW is close kin to rev-vdW-DF2, so their agreement shows little, and RPBE has no dispersion, so it binds large fragments too weakly. A star marks what is adsorbed. Each fragment is alone in its cell on a clean face, where a film that grows is crowded and rough. Energies are electronic, with no zero-point energy unless they say so. The slab is Rh64, with its lowest 32 atoms held, in a cell of 1.01 nm² by 25 Å, with a dipole correction. Its k-mesh is 2×2 shifted for structures and 3×3 shifted for energies, which are extrapolated from a Gaussian smearing of 0.2 eV. Each energy had a search for lower electronic states. rev-vdW-DF2's also tested for a magnet, and the other methods have spin only where it found one. Free molecules and solids were relaxed in rev-vdW-DF2 too, in cells and meshes of their own, and each method has one cutoff for them and the slab. Atoms count as bonded within 1.22 times the sum of their covalent radii plus 0.1 Å, and hollows of different stacking aren't told apart. Wavenumbers are with the slab held still, so by the reduced mass the stretch of a bond to one of its atoms is too low, by up to about half where that atom is much the lighter.", "search": "The learned potential PET-MAD relaxed 112 starts, which were made by docking it at random sites. It then tried 96 changes to the lowest. Another learned potential relaxed 144 more starts. DFT relaxed 5 of the proposed structures.", "known_errors": ["Against 9 binding energies of H, O and small molecules on Ru, Rh and Ir, derived from measurements, the mean absolute error was 0.33 eV (29% of the mean size) in rev-vdW-DF2, 0.49 (43%) in r²SCAN+rVV10, 0.33 (29%) in optB88-vdW and 0.29 (25%) in RPBE. In rev-vdW-DF2, all of them were too strong. RPBE's error is mostly that of NH₃ and two alkanes, which it binds too weakly or not at all. In rev-vdW-DF2, 7 differences between them of over 0.2 eV (0.61 on average) were 25% off, and 100% had the right sign. So rev-vdW-DF2 missed our pass mark (0.2 eV and 25%, with differences under 50% off and 85% right in sign). Trends between faces are barely tested. No measured case had a halogen, a precursor or a large ligand, or was on Mo or a compound.", "A random 75 early fragments were searched again, about three times as hard and from another seed. In rev-vdW-DF2 that found a state over 0.1 eV lower (3% of a mean formation energy) in 6 of them, by at most 0.8 eV. The larger ones among them had had about 50 to 65 starts on PET-MAD, where later ones have 112."], "first_starts_that_became_something_else_on_PET-MAD": {"BHOC(CH3)(CHC(CH3)(O))* + H*": 30, "cyclo[BC(CH3)(CHC(CH3)(O))O]* + 2 H*": 22, "BOC(CH3)(CHC(CH3)(O))* + 2 H*": 9, "cyclo[BH2OC(CH3)CHC(CH3)O]*": 3, "others": 1}, "adsorption_energy_eV": {"reaction": "BH2OC(CH3)(CHC(CH3)(O))(g) → BH2OC(CH3)(CHC(CH3)(O))*", "rev-vdW-DF2": -1.84, "r²SCAN+rVV10": -2.45, "optB88-vdW": -1.62, "RPBE": 0.3, "range": "2.75 eV, 177% of their mean size (0.83 eV without RPBE)", "signs": "differ, but only by RPBE's"}, "formation_energy_eV": {"reaction": "BH3(g) + 2 H2O(g) + 5 CH4(g) → BH2OC(CH3)(CHC(CH3)(O))* + 9 H2(g)", "rev-vdW-DF2": 1.72, "r²SCAN+rVV10": 1.81, "optB88-vdW": 1.85, "RPBE": 4.94, "range": "3.22 eV, 125% of their mean size (0.13 eV without RPBE)", "signs": "agree"}, "desorption": {"about": "Whole, by detailed balance with an ideal gas, assuming that every collision sticks with no barrier, on 15 sites a nm². It may react sooner. The adsorbate's atoms vibrate harmonically on a rigid slab, with imaginary modes and those under 50 cm⁻¹ raised to that, which understates the entropy of what is loosely bound.", "°C": [200, 300, 400], "rev-vdW-DF2_zero_point_change_on_adsorbing_eV": -0.2, "free_energy_of_adsorption_at_10_Pa_eV": {"rev-vdW-DF2": [-0.52, -0.22, 0.08], "r²SCAN+rVV10": [-1.13, -0.83, -0.53], "optB88-vdW": [-0.31, 0.0, 0.3]}, "log10_rate_constant_per_s": {"rev-vdW-DF2": [-1.7, 1.9, 4.4], "r²SCAN+rVV10": [-8.2, -3.4, -0.1], "optB88-vdW": [0.6, 3.8, 6.1], "range": [8.8, 7.2, 6.2]}, "unbound_at_this_structure_or_too_weakly_bound_for_a_rate_in": ["RPBE"]}, "in_rev-vdW-DF2": {"bonded": "B to 3 Rh; H to 1 Rh (×2); O to 1 Rh (×2); C to 1 Rh (×2); C to 2 Rh", "bonds_to_the_slab_Å": {"B1–Rh(s)": [2.1, 2.19, 2.3], "H2–Rh(s)": [1.67], "H3–Rh(s)": [1.86], "O4–Rh(s)": [2.37], "C5–Rh(s)": [2.11], "C10–Rh(s)": [2.27, 2.46], "C12–Rh(s)": [2.13], "O17–Rh(s)": [2.07]}, "own_bonds_Å": {"B1–H2": 1.44, "B1–H3": 1.31, "B1–O4": 1.45, "O4–C5": 1.45, "C5–C6": 1.51, "C5–C10": 1.48, "C10–C12": 1.48, "C12–C13": 1.51, "C12–O17": 1.34}, "bader_charge_e": -0.5, "bader_charges_e": {"B1": 1.31, "O4": -1.21, "C5": 0.35, "C6": 0.04, "C10": -0.15, "C12": 0.59, "C13": 0.02, "O17": -0.99}, "work_function_eV": {"clean": 5.43, "with_it": 4.68}, "d_band_centre_of_the_bonded_atoms_when_clean_eV": -1.77, "largest_move_of_a_slab_atom_Å": 0.14, "wavenumbers_cm-1": "82 101 116 148 190 201 210 236 261 302 311 350 368 396 429 473 494 537 584 628 676 748 758 877 918 941 952 972 983 1013 1039 1110 1144 1166 1223 1292 1340 1349 1409 1413 1415 1427 1729 1780 2815 2913 2914 2971 2996 3028 3040", "structure_Å": "B1 0.00 0.00 1.54; H2 0.98 -1.04 1.72; H3 -1.16 -0.51 1.91; O4 0.40 1.21 2.23; C5 1.80 1.58 2.11; C6 2.65 0.85 3.12; H7 2.31 1.11 4.14; H8 2.57 -0.24 3.00; H9 3.70 1.13 3.01; C10 2.09 3.02 1.92; H11 3.17 3.22 2.09; C12 1.32 4.26 2.11; C13 0.10 4.29 3.00; H14 0.43 4.42 4.04; H15 -0.49 3.36 2.92; H16 -0.54 5.15 2.73; O17 2.01 5.41 2.06; Rh(s) -0.31 1.52 -0.01; Rh(s) 1.13 -0.96 0.06; Rh(s) -1.60 -0.88 0.14; Rh(s) 2.41 1.40 0.10; Rh(s) 1.05 3.78 0.05; Rh(s) 2.40 6.07 0.14"}, "doubts": ["Some of these results are doubtful; see the notes after them."], "notes_on_the_results": {"doubts": ["In DFT 4 of its 5 starts didn't stay whole, and the lowest of those became BOC(CH3)(CHC(CH3)(O))* + 2 H*, so this minimum may be a high and short-lived one, whose energy is no guide to how strongly the face binds it."]}, "run_times": ["a search for a fragment's poses with the learned potential PET-MAD (81 atoms): 736 s on 16 vCPUs (AMD EPYC).", "relaxations with a learned potential, and not DFT (81 atoms): 18 s on one shared H100.", "rev-vdW-DF2 relaxation of a slab, 6 runs (64 to 81 atoms): 27 to 231 s each on 16 vCPUs (AMD EPYC).", "rev-vdW-DF2 single point on a slab, with a search for lower electronic states, 3 runs (64 to 81 atoms): 18 to 391 s each on 16 vCPUs (AMD EPYC).", "r²SCAN+rVV10 single point on a slab, with a search for lower electronic states, 2 runs (64 to 81 atoms): 101 to 264 s each on 16 vCPUs (AMD EPYC).", "optB88-vdW single point on a slab, with a search for lower electronic states, 2 runs (64 to 81 atoms): 40 to 85 s each on 16 vCPUs (AMD EPYC).", "RPBE single point on a slab, with a search for lower electronic states, 2 runs (64 to 81 atoms): 29 to 74 s each on 16 vCPUs (AMD EPYC).", "rev-vdW-DF2 force constants of an adsorbate by finite differences in the DFT code, 3 runs (81 atoms): 627 to 687 s each on 16 vCPUs (AMD EPYC)."]}